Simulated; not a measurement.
{"material": "amorphous SiO₂/largely crystalline HfO₂ with an oxide layer of 75% Ti and 25% C", "family": "dipole layers between amorphous silica and largely crystalline hafnia", "design": {"dopant": "Ti", "codopant": "C", "share": 25}, "added_cations_1e14_per_cm2": {"C": 1.81, "Ti": 5.44}, "method": "Learned potentials made this structure. NEP89 quenched the two films, and PET-MAD relaxed them, and then, with every mass set to 25 u, melted the middle of the stack at 5000 K, held it at 3200 K for 4.5 ps, cooled it to 1400 K in 9 ps and then to 100 K, and relaxed it. r²SCAN at 500 eV (PAW, Γ point, dipole correction) then relaxed it for up to 12 steps, towards 0.12 eV/Å. Atoms tagged 0 stayed where the potentials put them, and those tagged 2 moved as one body. The undoped stacks' and crystalline oxides' values were calculated beforehand in the DFT code, with the same PAW files. A threshold shift is the vacuum step of a blank, which is the same stack with a layer of HfO₂, less this stack's. In trials with C alone, no chain of bonds joined the silica to the hafnia in 12 of 16 cells. The shift of such a cell is that of two separate faces with the oxide between them, and not of a bonded gate stack. About half of the carbon was free CO₂.", "check_against_measurements": "This method missed its check: for six elements, differences between mean shifts were 0.32 V off, where 0.25 was allowed and predicting no change gives 0.44. That supports a large change's direction, and not its size. The other quantities are unchecked. No measured shift was compared for C. Measured with Ti alone, in other stacks: about +0.25 V for 1 nm of its oxide (Maeng et al., Applied Physics Letters 96, 082905, 2010).", "limits": "There is no silicon channel, gate metal or fixed charge, and the layer was put at the interface by hand. The potentials have no explicit long-range electrostatics. PET-MAD's energies favour large dipoles more than r²SCAN's do, so it probably exaggerates differences between layers. The slab's free faces can set its gap. The melt's height is fixed by an assumed volume for each oxide, which the added thickness mostly repeats.", "note": "This is one small glass. Its step scatters from glass to glass by 0.6 to 1.2 V, depending on the layer, so only the mean of many is a prediction. A state's shares are as the DFT code divides it among the atoms, and another division would give other shares.", "zero_of_the_shifts": "The blank only adds HfO₂ to HfO₂, which should shift nothing, yet its vacuum step lies 0.26 ± 0.05 V from that of the stack with no layer, for an unknown cause. So the zero of these shifts is unsure by about that much, and those from the blank were mostly more negative than the measured ones. This layer's mean shift is negative from the blank and positive from the stack with no layer, so the calculation doesn't show which way it moves a threshold.", "threshold_shift_of_all_cells_V": {"mean": -0.143, "standard_error": 0.059, "cells": 124, "mean_from_the_stack_with_no_layer": 0.131}, "r2SCAN": {"vacuum_step_hafnia_less_silica_eV": -2.472, "slab_gap_eV": 3.216, "highest_filled_state_shares": {"Si": 0.0, "O": 0.95, "Hf": 0.03, "Ti": 0.02, "C": 0.0}, "lowest_empty_state_shares": {"Si": 0.0, "O": 0.21, "Hf": 0.06, "Ti": 0.73, "C": 0.0}, "threshold_shift_V": 0.779, "largest_force_left_eV_per_angstrom": 0.087, "dopants": {"C": {"effective_coordination_number": 2.48, "oxygen_bond_angstrom": 1.218, "share_of_its_oxygens_on_Si": 0.0, "share_of_its_oxygens_on_Hf": 0.6}, "Ti": {"effective_coordination_number": 4.66, "oxygen_bond_angstrom": 1.894, "share_of_its_oxygens_on_Si": 0.33, "share_of_its_oxygens_on_Hf": 0.57}}, "Si_O_Si_bridges": 43, "oxygens_on_one_Si": 10, "O_O_bonds": 0}, "structure_from_the_learned_potentials": {"cell_angstrom": [10.5, 10.5, 29.0], "elements": "Si O O O O O Si O O O O O Si Si O Si O O O Si O O O Si O Si Si Si O O Si Si O Si Si Si O O O Si Si O Si O O Si O O O O O Si O Si O O O O Si O Si O Si O O O O O O O O O O O O O O O Hf Hf O O O O O Hf Hf Hf Hf O O O O O O O Hf O Hf Hf O Hf O Hf Hf O O O O O Hf O O O O O O Hf O O O Hf O O Hf Hf O Hf O O Hf O Hf Hf O Hf O O O O O O Hf Hf O O O O Ti O O O O C O Ti O C O Ti Ti O O O Ti Ti O O", "tags": "110111110011111110000100100001110110001000001000001010101010001011100111111222121221212111212211212222212221112112122112121111122212212211122211111111111111111111111111", "positions_angstrom": [[9.212, 2.571, 11.293], [8.442, 3.904, 10.798], [5.498, 1.942, 7.592], [6.71, 3.704, 18.12], [8.13, 1.501, 11.762], [3.742, 7.439, 9.778], [2.449, 6.711, 9.232], [10.43, 4.302, 14.911], [8.62, 5.064, 6.493], [3.021, 6.167, 7.799], [3.164, 1.509, 12.052], [5.686, 0.827, 11.439], [4.754, 8.547, 10.27], [7.03, 0.47, 12.268], [5.174, 7.263, 16.046], [5.469, 0.877, 14.948], [6.012, 5.162, 14.555], [2.45, 4.68, 5.59], [6.457, 4.384, 7.822], [3.416, 8.642, 6.054], [3.221, 0.674, 7.232], [8.345, 5.841, 8.978], [1.993, 8.897, 6.85], [6.089, 3.212, 6.77], [1.142, 7.408, 12.525], [8.752, 9.887, 7.115], [2.376, 6.126, 6.284], [6.188, 8.374, 7.605], [5.011, 3.895, 5.767], [3.901, 1.805, 9.699], [0.957, 6.054, 11.671], [4.152, 0.848, 10.968], [9.232, 0.253, 5.815], [8.536, 5.503, 10.548], [0.589, 3.683, 13.574], [0.744, 7.982, 7.376], [3.233, 3.182, 7.585], [9.786, 8.64, 7.287], [1.129, 7.621, 8.907], [7.53, 5.58, 7.609], [8.826, 3.444, 6.394], [0.48, 1.343, 7.433], [0.002, 1.269, 5.873], [3.533, 9.895, 5.023], [1.969, 5.748, 10.426], [3.462, 3.5, 5.986], [7.404, 2.807, 5.922], [4.726, 8.61, 6.987], [8.807, 0.345, 8.434], [3.287, 2.171, 5.079], [4.063, 3.861, 13.088], [3.953, 1.818, 8.134], [6.162, 7.965, 13.986], [2.821, 0.724, 5.626], [8.321, 7.154, 13.867], [9.991, 2.781, 5.466], [7.662, 9.49, 12.03], [9.069, 2.975, 7.936], [4.421, 5.065, 14.12], [6.768, 6.92, 7.186], [9.789, 1.638, 8.493], [0.836, 6.633, 6.446], [3.28, 2.446, 13.358], [7.237, 9.408, 6.941], [3.832, 9.873, 10.418], [10.108, 1.956, 10.056], [10.088, 2.868, 12.612], [3.229, 7.18, 5.373], [1.272, 0.677, 5.112], [7.412, 6.326, 11.354], [6.62, 0.627, 13.833], [5.998, 8.641, 9.198], [0.766, 9.254, 19.593], [9.147, 5.264, 20.28], [6.679, 6.896, 18.308], [10.092, 5.328, 23.928], [2.035, 5.334, 23.967], [7.603, 3.586, 22.159], [5.21, 10.394, 19.795], [0.887, 0.078, 23.547], [10.453, 1.694, 16.174], [10.13, 3.578, 21.97], [2.036, 8.827, 23.967], [1.548, 6.311, 19.668], [4.837, 5.34, 23.908], [9.662, 0.196, 19.75], [3.468, 8.832, 22.432], [10.25, 3.422, 19.787], [2.288, 0.164, 19.726], [3.533, 9.154, 20.388], [4.838, 1.839, 23.91], [4.54, 5.396, 17.934], [10.129, 7.08, 21.971], [4.878, 7.084, 21.95], [0.743, 1.502, 19.406], [8.778, 10.33, 18.102], [8.72, 5.336, 22.455], [1.685, 5.782, 17.013], [8.72, 1.836, 22.454], [0.888, 7.08, 23.549], [7.605, 7.088, 22.159], [6.128, 0.088, 23.542], [4.837, 8.837, 23.906], [7.636, 8.706, 18.276], [0.889, 3.579, 23.549], [2.349, 0.08, 22.149], [4.877, 3.583, 21.954], [0.064, 7.319, 15.456], [9.699, 4.21, 18.033], [3.448, 5.34, 20.248], [6.13, 3.587, 23.542], [8.913, 1.996, 20.319], [9.332, 7.079, 18.262], [7.277, 5.337, 23.972], [6.204, 8.656, 20.038], [2.352, 3.583, 22.152], [10.092, 8.836, 23.926], [10.273, 5.493, 16.435], [8.088, 5.655, 16.407], [2.039, 1.829, 23.966], [7.829, 8.389, 16.221], [6.13, 7.087, 23.539], [6.25, 1.552, 19.949], [6.233, 5.173, 20.1], [5.154, 6.857, 19.65], [1.44, 8.442, 14.153], [10.273, 9.536, 14.162], [3.469, 1.832, 22.435], [7.28, 1.839, 23.977], [7.601, 0.089, 22.16], [5.33, 3.252, 19.775], [7.277, 8.839, 23.972], [3.468, 5.335, 22.434], [7.848, 5.292, 18.57], [2.349, 7.083, 22.147], [8.719, 8.838, 22.453], [8.83, 8.798, 20.288], [2.91, 8.101, 15.749], [3.599, 1.579, 20.365], [4.876, 0.086, 21.953], [10.097, 1.829, 23.923], [10.128, 0.076, 21.968], [10.357, 7.432, 19.88], [5.22, 3.574, 16.762], [3.47, 10.459, 18.146], [5.868, 9.697, 17.848], [3.818, 6.488, 13.681], [1.809, 2.687, 13.978], [4.33, 8.2, 14.281], [1.729, 4.105, 19.599], [1.685, 0.196, 15.836], [4.228, 2.814, 18.184], [9.972, 6.006, 11.059], [0.817, 0.958, 15.983], [4.881, 9.914, 15.409], [6.824, 6.696, 15.373], [3.834, 7.719, 18.209], [2.216, 5.243, 19.804], [4.135, 1.643, 14.437], [7.045, 7.808, 12.346], [4.257, 9.161, 17.077], [3.12, 9.201, 13.417], [1.244, 4.857, 12.705], [3.794, 4.672, 15.598], [9.134, 8.345, 14.917], [3.428, 6.297, 16.829], [5.348, 8.146, 11.698], [6.0, 1.879, 16.071]]}, "structure_after_r2SCAN": {"cell_angstrom": [10.5, 10.5, 29.0], "elements": "Si O O O O O Si O O O O O Si Si O Si O O O Si O O O Si O Si Si Si O O Si Si O Si Si Si O O O Si Si O Si O O Si O O O O O Si O Si O O O O Si O Si O Si O O O O O O O O O O O O O O O Hf Hf O O O O O Hf Hf Hf Hf O O O O O O O Hf O Hf Hf O Hf O Hf Hf O O O O O Hf O O O O O O Hf O O O Hf O O Hf Hf O Hf O O Hf O Hf Hf O Hf O O O O O O Hf Hf O O O O Ti O O O O C O Ti O C O Ti Ti O O O Ti Ti O O", "tags": "110111110011111110000100100001110110001000001000001010101010001011100111111222121221212111212211212222212221112112122112121111122212212211122211111111111111111111111111", "positions_angstrom": [[9.268, 2.476, 11.309], [8.483, 3.802, 10.82], [5.498, 1.942, 7.592], [6.898, 3.304, 18.17], [8.206, 1.4, 11.816], [3.801, 7.277, 9.867], [2.466, 6.674, 9.24], [10.634, 4.06, 14.928], [8.62, 5.064, 6.493], [3.021, 6.167, 7.799], [3.423, 1.231, 12.136], [5.862, 0.634, 11.198], [4.808, 8.421, 10.288], [7.108, 0.312, 12.179], [5.431, 6.911, 16.063], [5.552, 0.596, 14.959], [6.305, 4.9, 14.429], [2.45, 4.68, 5.59], [6.457, 4.384, 7.822], [3.416, 8.642, 6.054], [3.221, 0.674, 7.232], [8.358, 5.787, 8.995], [1.993, 8.897, 6.85], [6.089, 3.212, 6.77], [1.255, 7.196, 12.583], [8.752, 9.887, 7.115], [2.376, 6.126, 6.284], [6.188, 8.374, 7.605], [5.011, 3.895, 5.767], [3.907, 1.714, 9.706], [1.023, 5.882, 11.671], [4.282, 0.699, 10.894], [9.232, 0.253, 5.815], [8.587, 5.395, 10.547], [0.738, 3.486, 13.543], [0.744, 7.982, 7.376], [3.233, 3.182, 7.585], [9.786, 8.64, 7.287], [1.169, 7.622, 8.912], [7.53, 5.58, 7.609], [8.826, 3.444, 6.394], [0.48, 1.343, 7.433], [0.002, 1.269, 5.873], [3.533, 9.895, 5.023], [1.966, 5.646, 10.372], [3.462, 3.5, 5.986], [7.404, 2.807, 5.922], [4.726, 8.61, 6.987], [8.807, 0.345, 8.434], [3.287, 2.171, 5.079], [4.308, 3.541, 13.124], [3.953, 1.818, 8.134], [6.365, 7.757, 14.03], [2.821, 0.724, 5.626], [8.512, 6.889, 13.917], [9.991, 2.781, 5.466], [7.809, 9.35, 12.013], [9.069, 2.975, 7.936], [4.703, 4.769, 14.104], [6.768, 6.92, 7.186], [9.789, 1.638, 8.493], [0.836, 6.633, 6.446], [3.451, 2.182, 13.422], [7.237, 9.408, 6.941], [3.87, 9.735, 10.388], [10.153, 1.91, 10.051], [10.171, 2.732, 12.615], [3.229, 7.18, 5.373], [1.272, 0.677, 5.112], [7.466, 6.193, 11.393], [6.54, 0.417, 13.698], [6.029, 8.56, 9.207], [0.995, 8.826, 19.689], [9.35, 4.832, 20.353], [6.907, 6.492, 18.389], [10.314, 4.896, 24.006], [2.257, 4.902, 24.046], [7.825, 3.154, 22.238], [5.432, 9.985, 19.87], [1.109, -0.354, 23.626], [10.647, 1.334, 16.162], [10.352, 3.145, 22.049], [2.258, 8.395, 24.046], [1.773, 5.886, 19.72], [5.059, 4.908, 23.988], [9.899, -0.227, 19.84], [3.69, 8.4, 22.511], [10.454, 3.013, 19.841], [2.515, -0.263, 19.769], [3.761, 8.729, 20.462], [5.06, 1.407, 23.989], [4.741, 4.996, 17.989], [10.351, 6.648, 22.05], [5.1, 6.652, 22.029], [0.967, 1.077, 19.478], [9.007, 9.923, 18.199], [8.942, 4.903, 22.534], [1.92, 5.413, 17.024], [8.942, 1.404, 22.533], [1.11, 6.648, 23.628], [7.828, 6.655, 22.238], [6.35, -0.344, 23.621], [5.059, 8.405, 23.985], [7.87, 8.296, 18.34], [1.111, 3.147, 23.628], [2.571, -0.352, 22.228], [5.099, 3.151, 22.033], [0.264, 7.011, 15.526], [9.922, 3.831, 18.09], [3.668, 4.909, 20.319], [6.352, 3.154, 23.621], [9.142, 1.572, 20.399], [9.573, 6.671, 18.328], [7.499, 4.905, 24.05], [6.425, 8.253, 20.103], [2.574, 3.151, 22.231], [10.315, 8.404, 24.005], [10.482, 5.175, 16.495], [8.292, 5.305, 16.446], [2.261, 1.397, 24.046], [8.044, 8.033, 16.305], [6.352, 6.655, 23.618], [6.465, 1.151, 20.05], [6.439, 4.765, 20.169], [5.365, 6.451, 19.698], [1.627, 8.161, 14.229], [10.469, 9.261, 14.27], [3.691, 1.4, 22.514], [7.502, 1.407, 24.056], [7.824, -0.343, 22.239], [5.54, 2.842, 19.853], [7.499, 8.407, 24.052], [3.69, 4.903, 22.513], [8.056, 4.877, 18.614], [2.571, 6.65, 22.226], [8.942, 8.406, 22.532], [9.059, 8.366, 20.372], [3.134, 7.711, 15.765], [3.822, 1.144, 20.444], [5.098, -0.346, 22.032], [10.319, 1.397, 24.002], [10.35, -0.356, 22.047], [10.582, 7.012, 19.956], [5.393, 3.175, 16.841], [3.706, 10.04, 18.21], [6.109, 9.321, 17.916], [4.068, 6.176, 13.656], [1.947, 2.469, 13.918], [4.52, 7.882, 14.291], [1.94, 3.678, 19.686], [1.889, -0.175, 15.885], [4.435, 2.394, 18.264], [10.016, 5.885, 11.104], [1.008, 0.586, 15.998], [5.046, 9.615, 15.456], [7.077, 6.352, 15.337], [4.086, 7.334, 18.232], [2.434, 4.818, 19.872], [4.171, 1.402, 14.631], [7.143, 7.69, 12.35], [4.539, 8.788, 17.112], [3.305, 8.908, 13.479], [1.373, 4.66, 12.661], [4.117, 4.377, 15.604], [9.335, 8.05, 14.99], [3.663, 5.935, 16.864], [5.46, 8.078, 11.72], [6.22, 1.534, 16.069]]}, "run_times": ["melt and quench of 2 cells with the learned potential PET-MAD, 64 runs (168 atoms): 2,254 to 6,858 s each on 4 vCPUs (AMD EPYC, Intel Xeon).", "r²SCAN relaxation, 124 runs (168 atoms): 97 to 1,110 s each on 16 vCPUs (AMD EPYC, Intel Xeon).", "HSE06 single point, 4 runs (168 atoms): 434 to 783 s each on 16 vCPUs (AMD EPYC, Intel Xeon)."]}